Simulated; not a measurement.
{"formula": "Pd6BiSe2", "space_group": "I4mm", "property": "orbital make-up of the electronic states", "method": {"name": "r²SCAN, with Löwdin's projections of the states", "program": "our DFT code", "known_error": "In our tests on 61 crystals, our DFT code and VASP agreed within 0.05 eV on a centre and 1 point on a share nine times in ten, but another choice of orbitals often changes a share by 10 to 60% of itself, and typically moves a centre by 0.1 eV, or by 0.3 for an early metal's d and 0.7 for a metal's p."}, "notes": ["Our DFT code projects the states on free atoms' orbitals, made orthogonal by Löwdin's method, and our own script averages over energy, so counts and shares are approximate.", "A shell's centre is the mean energy of the middle 80% of its filled states, over all its element's atoms, and its marks are the means around their 10% and 90% points. Its count includes its share of the bonds, so a formally empty shell has one too.", "Energies are from the Fermi level, and states are counted down to −12 eV, or −17 for Bi 6s, Bi 6p and Se 4p. A shell may have gaps between its marks, so its centre is a mean and needn't be a level. Weight in a distant band can pull a mark far out, and the centre too.", "Densities of states are of both spins, and are converged to about 5%, except beside narrow peaks and in dips. Those at the Fermi level are averaged over about 0.1 eV, so beside a steep edge they take in its tail.", "The rest of the states lies in shells that aren't named, such as most elements' outer s, or in no orbital, as between the atoms. Most metals' empty p shells aren't projected on, so their neighbours' counts and shares take in part of that weight.", "These states are calculated without spin–orbit coupling, which would split Bi 6p and Se 4p."], "structure": {"cell": {"a": 4.089, "c": 19.923}, "sites": [["Pd", "2a", 0, 0, 0], ["Pd", "2a", 0, 0, 0.2964], ["Pd", "4b", 0, 0.5, 0.1036], ["Pd", "4b", 0, 0.5, 0.3963], ["Bi", "2a", 0, 0, 0.4993], ["Se", "2a", 0, 0, 0.1752], ["Se", "2a", 0, 0, 0.8186]], "relaxed_in": "r²SCAN", "starting_structure": "a calculated one, made by putting other elements into a structure from the Materials Project or the Crystallography Open Database and relaxing it with the learned potential PET-OMat"}, "values": {"filled_shells": {"Pd 4d": {"electrons_per_atom": 9.3, "centre_eV": -2.93, "lower_mark_eV": -5.1, "upper_mark_eV": -1.2}, "Bi 6s": {"electrons_per_atom": 1.7, "centre_eV": -11.44, "lower_mark_eV": -12.6, "upper_mark_eV": -2.8}, "Bi 6p": {"electrons_per_atom": 3.0, "centre_eV": -4.54, "lower_mark_eV": -6.3, "upper_mark_eV": -1.0}, "Se 4p": {"electrons_per_atom": 4.3, "centre_eV": -4.47, "lower_mark_eV": -6.2, "upper_mark_eV": -0.9}}, "states_at_the_fermi_level_per_eV_per_atom": 0.64, "mean_states_per_eV_per_atom_in_ranges_from_the_fermi_level": {"−1.5 to 0 eV": 0.78, "−0.3 to 0 eV": 0.57, "0 to 0.3 eV": 0.74, "0 to 1.5 eV": 0.46}, "shares_at_the_fermi_level_percent": {"Pd 4d": 52, "Se 4p": 25, "Bi 6p": 11, "Bi 6s": 2, "the rest": 11}, "states_at_the_fermi_level_per_eV_per_atom_of_its_element": {"Pd 4d": 0.5, "Bi 6s": 0.099, "Bi 6p": 0.62, "Se 4p": 0.71}}, "ground_state": {"method": "r²SCAN", "program": "our DFT code", "energy_above_hull_meV_per_atom": 61, "magnetic_order": "none"}, "notes_on_the_results": {"notes": ["Within 1.5 eV of the Fermi level the density of states, per eV and atom and averaged over about 0.1 eV, is highest (1.91) at the lower end of that range. Within 1.5 eV of the Fermi level it is lowest (0.10) at +1.40 eV."]}, "run_times": {"this_property": ["Our DFT code, r²SCAN single point with density of states (9 atoms, 9×9×9 k-mesh, 16×16×16 k-mesh for the density of states): 48 s on 16 vCPUs (AMD EPYC)."]}}